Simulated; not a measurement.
{"formula": "Fe15GaGe4", "space_group": "P4/mmm", "property": "orbital make-up of the electronic states", "method": {"name": "r²SCAN, with Löwdin's projections of the states", "program": "our DFT code", "known_error": "In our tests on 61 crystals, our DFT code and VASP agreed within 0.05 eV on a centre and 1 point on a share nine times in ten, but another choice of orbitals often changes a share by 10 to 60% of itself, and typically moves a centre by 0.1 eV, or by 0.3 for an early metal's d and 0.7 for a metal's p."}, "notes": ["Our DFT code projects the states on free atoms' orbitals, made orthogonal by Löwdin's method, and our own script averages over energy, so counts and shares are approximate.", "A shell's centre is the mean energy of the middle 80% of its filled states, over all its element's atoms, and its marks are the means around their 10% and 90% points. Its count includes its share of the bonds, so a formally empty shell has one too.", "Energies are from the Fermi level, and states are counted down to −12 eV, or −17 for Ga 4s, Ga 4p, Ge 4s and Ge 4p. A shell may have gaps between its marks, so its centre is a mean and needn't be a level. Weight in a distant band can pull a mark far out, and the centre too.", "Densities of states are of both spins, and are converged to about 5%, except beside narrow peaks and in dips. Those at the Fermi level are averaged over about 0.1 eV, so beside a steep edge they take in its tail.", "The rest of the states lies in shells that aren't named, such as most elements' outer s, or in no orbital, as between the atoms. Most metals' empty p shells aren't projected on, so their neighbours' counts and shares take in part of that weight.", "The remaining notes are on the crystal's structure and ground state.", "r²SCAN can give a metal moments that are too large, or that the real one lacks, and can choose the wrong order."], "values": {"filled_shells": {"Fe 3d": {"electrons_per_atom": 6.8, "centre_eV": -2.8, "lower_mark_eV": -4.9, "upper_mark_eV": -0.9}, "Ga 4s": {"electrons_per_atom": 1.3, "centre_eV": -7.7, "lower_mark_eV": -9.7, "upper_mark_eV": -2.9}, "Ga 4p": {"electrons_per_atom": 2.7, "centre_eV": -4.02, "lower_mark_eV": -7.0, "upper_mark_eV": -1.2}, "Ge 4s": {"electrons_per_atom": 1.5, "centre_eV": -9.93, "lower_mark_eV": -11.6, "upper_mark_eV": -4.0}, "Ge 4p": {"electrons_per_atom": 3.3, "centre_eV": -4.59, "lower_mark_eV": -6.9, "upper_mark_eV": -1.3}}, "states_at_the_fermi_level_per_eV_per_atom": 0.38, "mean_states_per_eV_per_atom_in_ranges_from_the_fermi_level": {"−1.5 to 0 eV": 0.78, "−0.3 to 0 eV": 0.47, "0 to 0.3 eV": 0.4, "0 to 1.5 eV": 0.76}, "shares_at_the_fermi_level_percent": {"Fe 3d": 68, "Ge 4p": 17, "Ga 4p": 4, "Ge 4s": 2, "the rest": 9}, "states_at_the_fermi_level_per_eV_per_atom_of_its_element": {"Fe 3d": 0.34, "Ga 4s": 0.026, "Ga 4p": 0.27, "Ge 4s": 0.039, "Ge 4p": 0.33}}, "structure": {"cell": {"a": 3.659, "c": 18.276}, "sites": [["Fe", "1a", 0, 0, 0], ["Fe", "2e", 0, 0.5, 0.5], ["Fe", "2g", 0, 0, 0.1996], ["Fe", "2g", 0, 0, 0.3992], ["Fe", "4i", 0, 0.5, 0.0996], ["Fe", "4i", 0, 0.5, 0.2992], ["Ga", "1c", 0.5, 0.5, 0], ["Ge", "2h", 0.5, 0.5, 0.1992], ["Ge", "2h", 0.5, 0.5, 0.3996]], "relaxed_in": "r²SCAN", "starting_structure": "a calculated one from the Alexandria database"}, "ground_state": {"method": "r²SCAN", "program": "our DFT code", "energy_above_hull_meV_per_atom": 0, "magnetic_order": "ferromagnetic"}, "notes_on_the_results": {"notes": ["Within 1.5 eV of the Fermi level the density of states, per eV and atom and averaged over about 0.1 eV, is highest (1.28) at the upper end of that range. Within 1.5 eV of the Fermi level it is lowest (0.35) at +0.05 eV."]}, "run_times": {"this_property": ["Our DFT code, r²SCAN single point with density of states (20 atoms, 300 k-points, 1,296-point k-mesh for the density of states, spin-polarised): 2.1 min on 16 vCPUs (AMD EPYC)."]}}